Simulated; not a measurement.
{"formula": "AlS", "space_group": "C2/m", "property": "band gap", "method": {"name": "HSE06, without phonons or spin–orbit coupling, but for the values that name the coupling", "program": "dft", "known_error": "In our tests on 150 semiconductors to which it gave 1 to 4 eV, HSE06 missed the measured gap by 0.3 eV on average, and was up to about 1 eV too narrow in ionic ones."}, "notes": ["HSE06's band edges were sought on its k-mesh, at points where the ground state's bands lie at or near their edges, and where its own levels pointed to a narrower gap. So a place that symmetry doesn't fix is usually taken from those bands, and is only rough.", "Coordinates of k are in the reciprocal axes of the conventional cell."], "caution": "The crystal's structure or ground state is in some doubt; see the notes after the results.", "structure": {"cell": {"a": 10.007, "b": 3.594, "c": 5.859, "beta": 119.36}, "sites": [["Al", "4i", 0.1423, 0, 0.0602], ["S", "4i", 0.2024, 0, 0.7192]], "relaxed_in": "r²SCAN+rVV10", "starting_structure": "a calculated one from the Alexandria database"}, "values": {"band_gap_eV": 2.61, "gap_type": "indirect", "valence_top_at": "zone-boundary point k = (1, 0, −0.5)", "conduction_bottom_at": "near k = (0.06, 0, −0.17)", "least_direct_gap_eV": 3.55, "least_direct_gap_at": "near k = (0.8, 0, −0.13)", "band_gap_with_spin_orbit_eV": 2.6}, "ground_state": {"method": "r²SCAN+rVV10", "program": "dft", "energy_above_hull_meV_per_atom": 97, "band_gap_eV": 2.09, "magnetic_order": "none"}, "notes_on_the_results": {"notes": ["The gap with spin–orbit coupling is HSE06's, less the 0.01 eV that the coupling takes from the gap in r²SCAN on this structure.", "The remaining notes are on the crystal's structure and ground state.", "Another structure of this formula, one built by analogy with a form of GaS, in space group P6_3/mmc, lies 58 meV per atom below the crystal."]}, "run_times": {"this_property": ["HSE06 single point with band energies (4 atoms, 108 k-points, bands at 7 k-points): 7 s on 16 vCPUs (Intel Xeon).", "r²SCAN single point, 2 runs (4 atoms): 5 s (108 k-points) and 8 s (480 k-points) on 4 vCPUs (Intel Xeon).", "r²SCAN single point with band energies, 3 runs (4 atoms, 108 k-points): from 6 s (bands at 11 k-points) to 10 s (bands at 166 k-points) on 4 vCPUs (Intel Xeon), summing to 23 s.", "r²SCAN+SOC single point with band energies (4 atoms, 108 k-points, with a search for the band edges over many further k-points): 5 s on 16 vCPUs (Intel Xeon).", "Together these used 5.6 vCPU-minutes.", "Of these, the runs added for a study of the band edges with spin–orbit coupling (methods run: r²SCAN, r²SCAN+SOC) used 3.7 vCPU-minutes.", "A calculation may also rest on runs that weren't added for it."]}}